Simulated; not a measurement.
{"fragment": "Sc(Me-amd)3", "formula": "ScC12H27N6", "covered_by": "Al*, 31 in the cell, or 15.3 a nm²", "abbreviations": {"Me-amd": "N,N'-dimethylacetamidinate, C4H9N2"}, "face": "Al₃Sc(111)", "about": "Part of a network of reactions for the thermal atomic layer deposition of Al3Sc on itself. The slab was cut from the crystal at rev-vdW-DF2's lattice (a = 4.094 Å), and is 7.3 Å thick, with its lowest 50% of atoms held and Al and Sc outermost. In rev-vdW-DF2 it had the lowest surface energy of 9 endings of 5 low-index faces that aren't polar, each in its smallest cell, at chemical potentials midway between those of the film's equilibria with its two neighbouring solids. In rev-vdW-DF2's tests of this slab with Cl, CO and an adatom, a finer k-mesh than the energies' moved an energy of adsorption by up to 0.03 eV (2.3%), a wider cell (where the site was the same) by 0.04 eV (2.8%), and more held layers by 0.11 eV (7.6%), where the percentages are of those energies' mean size.", "method": "Plane-wave PAW DFT in our DFT code. rev-vdW-DF2 made the structures and vibrations, from starts that learned potentials proposed, and r²SCAN+rVV10, optB88-vdW and RPBE are single points on those structures. optB88-vdW is close kin to rev-vdW-DF2, so their agreement shows little. RPBE has no dispersion, so it binds large fragments too weakly, to the slab and to each other. A star marks what is adsorbed. Energies are electronic, with no zero-point energy unless they say so. PET-MAD ran with D3 dispersion. The slab is Al84Sc28, with its lowest 56 atoms held, in a cell of 2.03 nm² by 32.5 Å, with a dipole correction. Its k-mesh is 2×2 shifted for structures and 2×2 shifted for energies, which are extrapolated from a Gaussian smearing of 0.2 eV. Each energy had a search for lower electronic states. rev-vdW-DF2's also tested for a magnet, and the other methods have spin only where it found one. In a bond or a structure the slab's atoms are marked (s) and the layer's (l), and z is from the slab's highest atom under the layer alone. Atoms count as bonded within 1.22 times the sum of their covalent radii plus 0.1 Å, and hollows of different stacking aren't told apart. Wavenumbers are with the slab held still, so by the reduced mass the stretch of a bond to one of its atoms is too low, by up to about half where that atom is much the lighter. The layer is held still too, so the stretch of a heavy atom's bond to one of its light atoms can be several times too low. The layer serves as the surface. Its atoms stay near their places in the lowest arrangement found in which all touch the slab, and none of the slab's moves by over about 1.8 Å. Each energy is taken against that layer alone. Whatever the equation names is added to the whole layer. Whether such a layer would form, or last at a process's temperature, isn't tested here.", "the_layer_alone_in_rev-vdW-DF2": {"copies_by_their_bonds": {"Al to 2 Al and 1 Sc": 12, "Al to 2 Al": 6, "Al to 1 Al": 6, "Al to 1 Al and 1 Sc": 6, "Al to 1 Sc": 1}, "contacts_of_bonding_length_between_copies": {"Al–Al": 93}}, "known_errors": ["Against 9 binding energies of H, O and small molecules on Ru, Rh and Ir, derived from measurements, the mean absolute error was 0.33 eV (29% of the mean size) in rev-vdW-DF2, 0.49 (43%) in r²SCAN+rVV10, 0.33 (29%) in optB88-vdW and 0.29 (25%) in RPBE. In rev-vdW-DF2, all of them were too strong. RPBE's error is mostly that of NH₃ and two alkanes, which it binds too weakly or not at all. In rev-vdW-DF2, 7 differences between them of over 0.2 eV (0.61 on average) were 25% off, and 100% had the right sign. So rev-vdW-DF2 missed our pass mark (0.2 eV and 25%, with differences under 50% off and 85% right in sign). Trends between faces are barely tested. No measured case had a halogen, a precursor or a large ligand, or was on Mo or a compound.", "In all 26 whole reactions that were checked against tabulated enthalpies (of metal halides, carbonyls and RuO₄), all four methods put the way from the gaseous precursor to the film too far uphill, by a mean 1.6 to 1.9 eV a molecule (47% to 57% of the mean size). Their spread doesn't show this error, and how it's shared among the steps is unknown.", "That check is of clean faces. Among spectators only two values were checked, water's binding among O on Ru and CO's barrier to burning among O on Rh (with 0.44 of a layer, against the measured 0.5), and the mean absolute error was 0.18 eV (20% of the mean size) in rev-vdW-DF2, 0.33 (37%) in r²SCAN+rVV10, 0.18 (21%) in optB88-vdW and 0.27 (30%) in RPBE. These are too few for a pass.", "A lower arrangement may exist. A fragment that is no step's reactant has seldom had such a start.", "Of 161 random states and tops on covered faces, a search twice as long from another seed found one lower by over 0.1 eV for 29 (18%), by 1.12 eV at most, and only a higher one for 25. It found one for 1 of the 2 that had none.", "In 14 random cases with no spin in the narrower cells, VASP's r²SCAN+rVV10 gave the saddles' heights over their two ends within 0.008 eV of this program's on average (1.0% of their mean size), and 0.04 eV at worst."], "search": "The learned potential PET-MAD relaxed 112 starts, and then 96 changes to the lowest. The starts brought the free molecule down onto the layer, and as that could bond its centre to the surface, 72 more were docked. Another learned potential relaxed the lowest again, with more starts. DFT relaxed 4 of the proposed structures.", "reaction": "Sc(Me-amd)3(g) → Sc(Me-amd)3*", "its_energy_eV": {"covered": {"rev-vdW-DF2": -3.09, "r²SCAN+rVV10": -2.98, "optB88-vdW": -3.43, "RPBE": -0.3, "range": "3.13 eV, 128% of their mean size (0.45 eV without RPBE)", "signs": "agree"}, "clean": {"rev-vdW-DF2": -2.61, "r²SCAN+rVV10": -2.73, "optB88-vdW": -2.78, "RPBE": 0.24}}, "rise_from_the_clean_face_eV": {"rev-vdW-DF2": -0.48, "r²SCAN+rVV10": -0.25, "optB88-vdW": -0.65, "RPBE": -0.54, "range": "0.40 eV, 83% of their mean size (0.40 eV without RPBE)", "signs": "agree"}, "in_rev-vdW-DF2": {"bonded": "Sc to 3 Al; N to 1 Al (×2)", "bonded_on_the_clean_face": "Sc to 3 Al and 1 Sc; N to 1 Sc (×2); N to 1 Al", "bonds_to_the_slab_Å": {"Sc1–Al(l)": [3.19, 3.24, 3.27], "N12–Al(l)": [1.96], "N36–Al(l)": [1.99]}, "own_bonds_Å": {"Sc1–N6": 2.24, "C2–N6": 1.45, "Sc1–C7": 2.73, "N6–C7": 1.31, "C7–C8": 1.5, "Sc1–N12": 2.52, "C7–N12": 1.38, "N12–C13": 1.47, "Sc1–N21": 2.23, "C17–N21": 1.44, "Sc1–C22": 2.63, "N21–C22": 1.33, "C22–C23": 1.51, "Sc1–N27": 2.18, "C22–N27": 1.34, "N27–C28": 1.44, "Sc1–N36": 2.39, "C32–N36": 1.47, "Sc1–C37": 2.71, "N36–C37": 1.39, "C37–C38": 1.5, "Sc1–N42": 2.28, "C37–N42": 1.31, "N42–C43": 1.45}, "bader_charge_e": -0.43, "bader_charges_e": {"Sc1": 1.86, "C2": 0.34, "N6": -1.21, "C7": 0.98, "C8": 0.01, "N12": -1.38, "C13": 0.31, "C17": 0.35, "N21": -1.2, "C22": 1.0, "C23": 0.0, "N27": -1.2, "C28": 0.37, "C32": 0.31, "N36": -1.37, "C37": 0.98, "C38": 0.0, "N42": -1.21, "C43": 0.34}, "work_function_eV": {"the_layer_alone": 4.22, "with_it": 2.85}, "structure_Å": "Sc1 0.00 0.00 5.24; C2 -1.00 -3.22 5.68; H3 -1.83 -3.89 5.37; H4 -0.11 -3.52 5.12; H5 -0.81 -3.37 6.75; N6 -1.30 -1.83 5.38; C7 -2.35 -1.23 5.87; C8 -3.33 -1.83 6.83; H9 -3.30 -1.30 7.79; H10 -4.35 -1.74 6.43; H11 -3.11 -2.89 7.01; N12 -2.51 0.06 5.42; C13 -3.41 0.94 6.19; H14 -3.48 1.91 5.68; H15 -4.43 0.53 6.26; H16 -3.01 1.11 7.21; C17 2.43 -2.43 6.03; H18 3.42 -2.16 6.45; H19 2.57 -2.62 4.96; H20 2.13 -3.39 6.50; N21 1.45 -1.39 6.21; C22 1.13 -0.95 7.42; C23 1.77 -1.49 8.67; H24 1.35 -1.06 9.58; H25 1.66 -2.58 8.71; H26 2.85 -1.28 8.66; N27 0.20 0.02 7.41; C28 -0.23 0.70 8.61; H29 -0.91 1.52 8.34; H30 -0.78 0.04 9.31; H31 0.61 1.15 9.18; C32 3.26 1.09 5.72; H33 3.15 0.93 6.80; H34 3.69 0.18 5.28; H35 3.99 1.91 5.55; N36 1.96 1.36 5.09; C37 1.21 2.40 5.60; C38 1.88 3.51 6.35; H39 2.31 3.13 7.28; H40 1.18 4.32 6.60; H41 2.70 3.93 5.75; N42 -0.07 2.28 5.36; C43 -1.00 3.34 5.70; H44 -0.60 4.34 5.48; H45 -1.91 3.23 5.09; H46 -1.30 3.30 6.76; Al(l) -2.70 0.22 3.47; Al(l) -0.41 0.49 2.12; Al(l) 2.06 1.35 3.10"}, "notes": ["Sc(Me-amd)3* is bound differently on the clean face (Sc to 3 Al and 1 Sc; N to 1 Sc (×2); N to 1 Al), so the two faces' values are of unlike states."], "doubts": ["Some of these results are doubtful; see the notes after them."], "notes_on_the_results": {"doubts": ["Sc(Me-amd)3* moves distant atoms of the slab or the layer by up to 0.85 Å, so its energy may include a change of the face itself."]}, "run_times": ["a search for a fragment's layers with the learned potential PET-MAD (147 atoms): 6,110 s on 16 vCPUs (AMD EPYC).", "anneals by molecular dynamics, and relaxations with a learned potential, and not DFT, 2 runs (143 to 144 atoms): 109 to 143 s each on one shared H100.", "relaxations with a learned potential, and not DFT, 3 runs (143 to 189 atoms): 2 to 69 s each on one shared H100.", "rev-vdW-DF2 relaxation of a slab in our DFT code, 12 runs (143 to 189 atoms): 79 to 2,327 s each on 16 vCPUs (AMD EPYC, Intel Xeon).", "rev-vdW-DF2 single point on a slab in our DFT code, with a search for lower electronic states, 4 runs (143 to 189 atoms): 164 to 752 s each on 16 vCPUs (AMD EPYC, Intel Xeon).", "a search for a fragment's poses with the learned potential PET-MAD (189 atoms): 4,250 s on 16 vCPUs (AMD EPYC).", "r²SCAN+rVV10 single point on a slab in our DFT code, with a search for lower electronic states, 2 runs (143 to 189 atoms): 171 to 520 s each on 16 vCPUs (AMD EPYC, Intel Xeon).", "optB88-vdW single point on a slab in our DFT code, with a search for lower electronic states, 2 runs (143 to 189 atoms): 80 to 134 s each on 16 vCPUs (AMD EPYC, Intel Xeon).", "RPBE single point on a slab in our DFT code, with a search for lower electronic states, 2 runs (143 to 189 atoms): 57 to 99 s each on 16 vCPUs (AMD EPYC, Intel Xeon).", "rev-vdW-DF2 force constants of an adsorbate by finite differences in our DFT code, 8 runs (189 atoms): 1,002 to 4,182 s each on 16 vCPUs (AMD EPYC, Intel Xeon)."]}